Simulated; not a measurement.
{"material": "amorphous Ge₂Sc₂O₇ on 4H-SiC", "family": "amorphous insulators on GaN and silicon carbide", "design": {"channel": "4H-SiC", "host": "Ge", "guest": "Sc", "share": 0.5, "nitrogen": 0}, "what": "one cell of amorphous Ge₂Sc₂O₇", "formula": "Sc20Ge20O70", "method": "Quenched from the melt with the learned potential PET-MAD, which also gave the vibrations, and relaxed with its cell in r²SCAN (our DFT code). The gap with vibrations is from one snapshot, so its difference from the gap at rest is noisy. A gap is at Γ. It passes over one filled level for every 20 anions, and up to as many empty ones that are spread over fewer than ten atoms. The optical permittivity is from r²SCAN in VASP.", "check_against_measurements": {"summary": "Barriers for holes were compared with 18 photoemission values from three groups, mostly of simple oxides on GaN. A change of insulator within one group's values was 0.63 eV off, against 1.03 eV for predicting no change, but among the metal oxides alone it was hardly better than predicting no change. Barriers for electrons failed the same check (1.6 eV off, no better than no change), and oxynitrides, the interface's own dipole and the other properties are unchecked.", "properties": {"barrier for holes": {"bar": "missed, with an error in a change of 0.63 eV, where 0.5 was allowed and predicting no change gives 1.03", "least_change_taken_as_resolved": "0.65 eV"}}, "failed": {"barrier for electrons": "an error in a change of 1.63 eV, against a bar of 0.50 and 1.60 for predicting no change"}}, "known_limit": "Against 12 measured cases on GaN and SiC, ten of this method's conduction edges were within about 0.8 eV, as often high as low. MgO's was about 3 eV too low, and that of an oxide of Al and Ti 1.5 eV too high. So a change in the barrier for electrons between insulators was no better than predicting none.", "caveats": ["By our own rule, a cell is partly crystallised if its cations' strongest Bragg peak is over half a perfect crystal's. Glassy ones have 0.15 to 0.4 of it, and some lie between.", "The hybrid's gaps of these glasses can miss those of real films by about 2 eV either way. Silica's is 9.9 eV against a measured 8.9 (Afanas'ev and Stesmans, 2000), and MgO's barriers on GaN are 2.3 eV for holes and 0.1 for electrons, against a measured 1.2 and 2.8 (Supardan and colleagues, 2019)."], "quench_ps": 14.1, "partly_crystallised": false, "density_g_cm3": 3.812, "optical_permittivity_zz": 3.262, "gap_ev": {"r2scan": 3.908, "hse06": 5.031, "dielectric_dependent_pbe0": 6.35, "dielectric_dependent_pbe0_with_vibrations": 5.919}, "cations": {"Ge": {"anions_around": 4.25, "median_bond_angstrom": 1.771}, "Sc": {"anions_around": 5.95, "median_bond_angstrom": 2.123}}, "largest_force_left_ev_angstrom": 0.031, "structure_from_learned_potential": {"lattice_angstrom": [[11.511, 0.0, 0.0], [0.0, 11.511, 0.0], [0.0, 0.0, 11.511]], "sites_fractional": [["Ge", 0.1349, 0.4566, 0.5528], ["O", 0.3957, 0.7351, 0.7109], ["O", 0.5581, 0.7036, 0.3917], ["Ge", 0.9506, 0.2089, 0.1544], ["O", 0.3637, 0.6733, 0.9554], ["O", 0.7377, 0.5962, 0.4916], ["O", 0.435, 0.5166, 0.6327], ["Sc", 0.467, 0.1112, 0.6104], ["O", 0.1462, 0.1568, 0.384], ["O", 0.2242, 0.3687, 0.6438], ["O", 0.0404, 0.4952, 0.6668], ["O", 0.6696, 0.7338, 0.6237], ["O", 0.3563, 0.412, 0.3795], ["O", 0.5972, 0.5642, 0.815], ["Sc", 0.4229, 0.5906, 0.8199], ["Ge", 0.3886, 0.3187, 0.1108], ["Sc", 0.1557, 0.6862, 0.9746], ["O", 0.1871, 0.082, 0.8771], ["Ge", 0.6982, 0.7453, 0.4551], ["Sc", 0.9722, 0.4395, 0.3166], ["O", 0.2992, 0.0389, 0.535], ["Ge", 0.4624, 0.8675, 0.7542], ["Ge", 0.8012, 0.0605, 0.9718], ["O", 0.8023, 0.7459, 0.8362], ["Sc", 0.1405, 0.9595, 0.5696], ["O", 0.6108, 0.1498, 0.714], ["O", 0.6768, 0.3087, 0.356], ["O", 0.3476, 0.4605, 0.0632], ["O", 0.2285, 0.6291, 0.1325], ["Sc", 0.4085, 0.5515, 0.4522], ["Sc", 0.6169, 0.5552, 0.6273], ["O", 0.5885, 0.8337, 0.83], ["O", 0.4825, 0.9341, 0.3261], ["O", 0.9055, 0.2366, 0.3051], ["Ge", 0.3773, 0.367, 0.6738], ["Ge", 0.8348, 0.7742, 0.9831], ["O", 0.0391, 0.0899, 0.162], ["Sc", 0.1721, 0.4514, 0.1174], ["O", 0.4929, 0.9438, 0.6322], ["O", 0.7123, 0.0689, 0.2934], ["O", 0.8182, 0.1516, 0.5065], ["Sc", 0.9233, 0.5106, 0.0127], ["Ge", 0.7122, 0.4649, 0.3988], ["O", 0.7103, 0.4278, 0.6853], ["O", 0.5588, 0.1209, 0.4596], ["Ge", 0.9285, 0.6874, 0.2939], ["Ge", 0.6751, 0.5851, 0.1263], ["Sc", 0.5567, 0.1853, 0.8762], ["Sc", 0.7744, 0.1152, 0.6815], ["O", 0.4267, 0.7643, 0.1663], ["Ge", 0.7694, 0.1899, 0.3682], ["O", 0.5267, 0.5658, 0.1298], ["O", 0.9621, 0.6891, 0.9915], ["Sc", 0.2271, 0.7188, 0.6573], ["Sc", 0.4955, 0.292, 0.3812], ["Ge", 0.4512, 0.7856, 0.3121], ["O", 0.0954, 0.5063, 0.9659], ["Sc", 0.1597, 0.7015, 0.3802], ["O", 0.2291, 0.943, 0.3188], ["O", 0.6546, 0.0673, 0.9473], ["O", 0.741, 0.5038, 0.0141], ["O", 0.6838, 0.8983, 0.4683], ["O", 0.0389, 0.7925, 0.2705], ["O", 0.8488, 0.4149, 0.4563], ["O", 0.3787, 0.2087, 0.7594], ["O", 0.3813, 0.9502, 0.856], ["O", 0.3393, 0.7048, 0.3802], ["O", 0.8618, 0.4568, 0.8433], ["O", 0.2227, 0.5759, 0.5178], ["O", 0.0756, 0.1001, 0.6485], ["O", 0.8056, 0.7605, 0.341], ["O", 0.0735, 0.3531, 0.4619], ["Sc", 0.027, 0.1749, 0.7902], ["O", 0.3469, 0.4286, 0.816], ["O", 0.9344, 0.5723, 0.1902], ["Sc", 0.0026, 0.1707, 0.5036], ["Sc", 0.0605, 0.9724, 0.2887], ["O", 0.6284, 0.3316, 0.8949], ["O", 0.1666, 0.8552, 0.9707], ["O", 0.8546, 0.9226, 0.0136], ["O", 0.2434, 0.2907, 0.1578], ["O", 0.7806, 0.9481, 0.6935], ["O", 0.1869, 0.8801, 0.7264], ["O", 0.9887, 0.3566, 0.1266], ["O", 0.7266, 0.5247, 0.2582], ["O", 0.0119, 0.9998, 0.4517], ["O", 0.4438, 0.2866, 0.5652], ["O", 0.8774, 0.1075, 0.8451], ["Ge", 0.2784, 0.0688, 0.3871], ["Ge", 0.7126, 0.825, 0.7409], ["O", 0.0044, 0.604, 0.401], ["O", 0.1514, 0.2913, 0.8682], ["O", 0.1399, 0.4564, 0.2828], ["O", 0.3908, 0.2218, 0.9839], ["Ge", 0.3858, 0.6278, 0.0987], ["O", 0.8295, 0.174, 0.0712], ["Ge", 0.2792, 0.2078, 0.8771], ["Ge", 0.6092, 0.9983, 0.3853], ["Sc", 0.1598, 0.4618, 0.8077], ["Ge", 0.2296, 0.934, 0.8637], ["O", 0.9239, 0.2587, 0.6734], ["O", 0.145, 0.7915, 0.522], ["O", 0.5684, 0.4655, 0.4582], ["O", 0.7338, 0.7246, 0.0916], ["Ge", 0.7049, 0.4548, 0.8555], ["O", 0.3635, 0.1802, 0.3355], ["O", 0.5038, 0.3045, 0.1996], ["Sc", 0.2234, 0.3086, 0.3337], ["Sc", 0.8777, 0.4192, 0.6474], ["O", 0.1983, 0.6309, 0.8008]]}, "structure_after_r2scan": {"lattice_angstrom": [[11.744, -0.288, -0.155], [-0.288, 11.48, -0.096], [-0.155, -0.096, 11.225]], "sites_fractional": [["Ge", 0.1467, 0.4485, 0.5731], ["O", 0.375, 0.729, 0.7194], ["O", 0.5558, 0.7023, 0.3985], ["Ge", 0.9581, 0.2079, 0.1673], ["O", 0.3246, 0.638, 0.9343], ["O", 0.7457, 0.602, 0.4627], ["O", 0.4623, 0.5207, 0.626], ["Sc", 0.465, 0.1096, 0.6039], ["O", 0.1435, 0.1803, 0.4043], ["O", 0.2589, 0.3523, 0.5702], ["O", 0.0749, 0.4635, 0.705], ["O", 0.6843, 0.7262, 0.6153], ["O", 0.3803, 0.4262, 0.3604], ["O", 0.6249, 0.5532, 0.7982], ["Sc", 0.4606, 0.5991, 0.822], ["Ge", 0.3746, 0.3121, 0.1208], ["Sc", 0.1368, 0.7026, 0.9933], ["O", 0.1929, 0.0889, 0.8769], ["Ge", 0.7021, 0.7503, 0.4487], ["Sc", 0.9717, 0.4362, 0.3362], ["O", 0.2921, 0.0446, 0.5373], ["Ge", 0.4515, 0.8635, 0.7474], ["Ge", 0.8037, 0.0612, 0.9799], ["O", 0.801, 0.7549, 0.8384], ["Sc", 0.1376, 0.9594, 0.5699], ["O", 0.6017, 0.1398, 0.7197], ["O", 0.6789, 0.3061, 0.3261], ["O", 0.3371, 0.4555, 0.0754], ["O", 0.2334, 0.6352, 0.1442], ["Sc", 0.4287, 0.5613, 0.4511], ["Sc", 0.6436, 0.54, 0.6121], ["O", 0.5719, 0.8019, 0.8164], ["O", 0.4864, 0.9243, 0.3032], ["O", 0.9095, 0.2281, 0.3182], ["Ge", 0.3906, 0.3708, 0.6594], ["Ge", 0.8306, 0.7782, 0.9909], ["O", 0.0384, 0.0887, 0.1657], ["Sc", 0.1703, 0.4574, 0.1444], ["O", 0.482, 0.9371, 0.6224], ["O", 0.7076, 0.0677, 0.2833], ["O", 0.8063, 0.151, 0.5067], ["Sc", 0.9211, 0.5099, 0.0255], ["Ge", 0.7095, 0.4696, 0.3681], ["O", 0.7386, 0.4179, 0.6757], ["O", 0.5561, 0.1171, 0.4507], ["Ge", 0.9229, 0.683, 0.3109], ["Ge", 0.6542, 0.5872, 0.09], ["Sc", 0.5591, 0.1777, 0.8853], ["Sc", 0.7652, 0.1198, 0.688], ["O", 0.4594, 0.7184, 0.1662], ["Ge", 0.7654, 0.192, 0.3632], ["O", 0.5202, 0.576, 0.0137], ["O", 0.9514, 0.6938, 0.0122], ["Sc", 0.2059, 0.7211, 0.6706], ["Sc", 0.5054, 0.2937, 0.3769], ["Ge", 0.4532, 0.7755, 0.3096], ["O", 0.0918, 0.5135, 0.9944], ["Sc", 0.1617, 0.6808, 0.384], ["O", 0.2169, 0.9617, 0.3082], ["O", 0.6595, 0.062, 0.9514], ["O", 0.7457, 0.5047, 0.0052], ["O", 0.6777, 0.9007, 0.4636], ["O", 0.0422, 0.7722, 0.2667], ["O", 0.8352, 0.4165, 0.4399], ["O", 0.3765, 0.2211, 0.7494], ["O", 0.3886, 0.9564, 0.8549], ["O", 0.3401, 0.7039, 0.3811], ["O", 0.8777, 0.4495, 0.8496], ["O", 0.2196, 0.5799, 0.5403], ["O", 0.0701, 0.0985, 0.6511], ["O", 0.8161, 0.7778, 0.3433], ["O", 0.0369, 0.3654, 0.4976], ["Sc", 0.0275, 0.1766, 0.7953], ["O", 0.3482, 0.4478, 0.7919], ["O", 0.9018, 0.5577, 0.2142], ["Sc", 0.9932, 0.1641, 0.504], ["Sc", 0.0513, 0.9547, 0.2776], ["O", 0.6444, 0.3211, 0.8861], ["O", 0.1861, 0.8682, 0.9876], ["O", 0.8563, 0.9268, 0.0292], ["O", 0.2354, 0.2945, 0.1771], ["O", 0.7584, 0.9527, 0.7016], ["O", 0.187, 0.8897, 0.7309], ["O", 0.9982, 0.3585, 0.1497], ["O", 0.6558, 0.5337, 0.2346], ["O", 0.0122, 0.9971, 0.442], ["O", 0.4722, 0.2889, 0.5653], ["O", 0.8792, 0.1062, 0.8527], ["Ge", 0.2603, 0.0847, 0.3903], ["Ge", 0.7042, 0.8198, 0.7419], ["O", 0.9981, 0.6054, 0.421], ["O", 0.1613, 0.3042, 0.8612], ["O", 0.1471, 0.4717, 0.3189], ["O", 0.3841, 0.2281, 0.9836], ["Ge", 0.3761, 0.613, 0.08], ["O", 0.835, 0.1793, 0.0803], ["Ge", 0.28, 0.219, 0.8667], ["Ge", 0.6066, 0.9965, 0.3752], ["Sc", 0.1859, 0.4929, 0.8497], ["Ge", 0.238, 0.9435, 0.87], ["O", 0.9194, 0.2475, 0.6789], ["O", 0.1473, 0.7921, 0.5184], ["O", 0.5816, 0.4588, 0.4503], ["O", 0.7195, 0.7291, 0.0836], ["Ge", 0.7236, 0.4449, 0.8447], ["O", 0.3572, 0.1926, 0.3489], ["O", 0.4998, 0.2972, 0.1921], ["Sc", 0.2386, 0.3253, 0.3626], ["Sc", 0.9041, 0.4095, 0.6464], ["O", 0.1398, 0.6588, 0.8164]]}, "run_times": ["r²SCAN and HSE06 on the channel's crystal in our DFT code (8 atoms): 8 s on 16 vCPUs (Intel Xeon).", "melt, quench and vibrations of the glass with PET-MAD, 6 runs (110 atoms): 2,510 to 2,590 s each on 4 vCPUs (AMD EPYC).", "r²SCAN relaxation of the glass in our DFT code, 6 runs (110 atoms): 174 to 908 s each on 16 vCPUs (AMD EPYC, Intel Xeon).", "levels of the glass in our DFT code, once with HSE06 and twice with dielectric-dependent PBE0, 6 runs (110 atoms): 329 to 1,428 s each on 16 vCPUs (AMD EPYC).", "melt and quench of the insulator on the channel with PET-MAD, 10 runs (279 atoms): 670 to 2,472 s each on 16 vCPUs (AMD EPYC, Intel Xeon).", "r²SCAN relaxation of the stack in our DFT code, 10 runs (375 atoms): 186 to 394 s each on 16 vCPUs (AMD EPYC, Intel Xeon)."]}